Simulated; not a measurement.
{"formula": "Pt4Cu3Sb", "space_group": "I4/mmm", "property": "Bader charges", "method": {"name": "r²SCAN, with Bader's analysis of the density", "program": "our DFT code", "known_error": "In our tests on over 100 crystals, our DFT code's and VASP's mean charges of an element differed by 0.01 e in the median, and by about 0.3 e at most, in perchlorates, where our DFT code's match a calculation with all the electrons."}, "notes": ["A Bader charge is not an oxidation state: in a salt it's usually smaller, and in an alloy it also counts how the atoms share the space.", "Our own script averages the atoms' charges, and gives any maximum of the density on a bond between two like atoms of a non-metal or metalloid to those atoms.", "Electrons between the atoms, as in an electride, count as an atom's unless the density has a maximum there.", "The values leave out spin–orbit coupling."], "values": {"mean_charges_e": {"Pt": -0.52, "Cu": 0.38, "Sb": 0.94}, "mean_basin_volumes_Å3": {"Pt": 17.5, "Cu": 10.4, "Sb": 14.9}}, "structure": {"cell": {"a": 4.019, "c": 14.358}, "sites": [["Pt", "8g", 0, 0.5, 0.1296], ["Cu", "2a", 0, 0, 0], ["Cu", "4e", 0, 0, 0.2488], ["Sb", "2b", 0, 0, 0.5]], "relaxed_in": "r²SCAN", "starting_structure": "a calculated one from the Alexandria database"}, "ground_state": {"method": "r²SCAN", "program": "our DFT code", "energy_above_hull_meV_per_atom": 23, "magnetic_order": "none"}, "run_times": {"this_property": ["Our DFT code, r²SCAN single point with Bader charges (8 atoms, 800 k-points): 26 s on 4 vCPUs (AMD EPYC)."]}}